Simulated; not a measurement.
{"formula": "UMnAl2", "space_group": "Cmcm", "property": "plasma frequency and Fermi velocity", "method": {"name": "r²SCAN", "program": "The DFT code and BoltzTraP2 26.3.1", "known_error": "In our tests on 28 metals, its plasma frequencies missed the measured ones by 13% in the median and were mostly too high, most of all in the magnets Fe and FeSn, at 1.7 and 2.6 times the measured."}, "notes": ["BoltzTraP2 interpolated the bands from 1793 irreducible k-points. The sums over the Fermi surface are at 300 K, without spin–orbit coupling. The plasma frequency is Drude's, unscreened. All electrons are taken to have one mean free path λ, which isn't calculated. Correlations that make electrons heavier are left out.", "In reality an actinide's 5f bands are much changed by spin–orbit coupling and by correlation, which are left out, so these figures are only a rough guide wherever those bands reach the Fermi level.", "These are the figures of the magnetic order that is given, and can change much with that order.", "The remaining notes are on the crystal's structure and ground state.", "A partly filled 5f shell has several states in r²SCAN, and a calculation can end in one that is up to 0.1 eV per atom above the lowest, with another gap and another ranking of the magnetic orders. In our tests, r²SCAN's volumes for metals with moments on uranium ran from 4% too small to 7% too large.", "DFT can miss strong correlation in the 5f bands of uranium, so the real states at the Fermi level may be quite different.", "r²SCAN can give a metal moments that are too large, or that the real one lacks, and can choose the wrong order."], "caution": "Some of these results are doubtful; see the notes after them.", "structure": {"cell": {"a": 4.364, "b": 8.994, "c": 7.011}, "sites": [["U", "4c", 0, 0.0533, 0.25], ["Mn", "4c", 0, 0.8293, 0.25], ["Al", "8f", 0, 0.3488, 0.0505]], "relaxed_in": "r²SCAN", "starting_structure": "a calculated one from the Open Quantum Materials Database"}, "values": {"plasma_frequency_eV": 2.49, "rms_fermi_velocity_1e5_m_per_s": 2.13, "resistivity_times_mean_free_path_1e-16_ohm_m2": 21.0, "lowest_plasma_frequency_eV": 2.03, "highest_plasma_frequency_eV": 2.77, "resistivity_times_mean_free_path_along_best_axis_1e-16_ohm_m2": 17.9, "resistivity_times_mean_free_path_along_worst_axis_1e-16_ohm_m2": 27.2, "spin_polarisation_of_current_percent": -5}, "ground_state": {"method": "r²SCAN", "program": "dft", "energy_above_hull_meV_per_atom": 0, "magnetic_order": "ferrimagnetic"}, "notes_on_the_results": {"notes": ["Those differ slightly, which adds to the error of any difference between the runs, and can by itself fail a check.", "The plasma frequency is 2.77 eV along a, 2.62 along c and 2.03 along b, with a root mean square of 2.49.", "The resistivity times λ is 17.9 × 10⁻¹⁶ Ω m² along a, 19.9 along c and 27.2 along b, with a harmonic mean of 21.0.", "The mean plasma frequency is 1.72 eV for the majority spin and 1.80 eV for the minority spin, which add in squares. In these sums the two spins have 0.80 and 0.10 states per eV and atom, with root-mean-square velocities of 1.56 and 4.58 × 10⁵ m/s. With one relaxation time, the current's spin polarisation is 5%, in favour of the minority spin.", "The remaining notes are on the crystal's structure and ground state.", "The ground state's moments on uranium are the spins alone, without the orbital moments that spin–orbit coupling brings. The real moments on uranium, and their order, may be quite different, and in many such metals they vanish."]}, "run_times": {"this_property": ["r²SCAN single point with band energies, 10 runs (8 atoms, 847 k-points, spin-polarised): from 20 s (bands at 122 k-points) to 52 s (bands at 896 k-points) on 16 vCPUs, summing to 5.6 min.", "r²SCAN single point with band energies, 8 runs (8 atoms, 847 k-points, spin-polarised): from 64 s (bands at 320 k-points) to 2.6 min (bands at 896 k-points) on 16 vCPUs, summing to 14 min.", "BoltzTraP2, band interpolation and Boltzmann transport, 4 runs (8 atoms, 12 bands): from 6 s (122 irreducible k-points) to 28 s (1,793 irreducible k-points) on 4 vCPUs (AMD EPYC), summing to 48 s.", "Together these used 5.3 vCPU-hours."]}}